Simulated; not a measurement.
{"formula": "Ba2CuScO4", "space_group": "P4/mmm", "property": "spin–orbit splittings at the band edges", "method": {"name": "r²SCAN with spin–orbit coupling", "program": "dft", "known_error": "In our tests on 11 semiconductors with no atom heavier than tellurium, r²SCAN's split-off energies were typically 5% under the measured ones (in Carrier and Wei, arXiv:cond-mat/0403409), while its gaps are usually too narrow, and its spin splittings have had only one test against measurement (Sakano et al., arXiv:1205.3005)."}, "notes": ["The bands, and so the gap, were made self-consistent with spin–orbit coupling, with no atom moved.", "The crystal has an inversion, which with time reversal keeps every level twofold, so no band's spins are split.", "The remaining notes are on the crystal's structure and ground state.", "r²SCAN puts Cu's and Ag's filled d levels too high, so such a compound's gap is typically 0.8 to 1.5 eV too narrow, and can close."], "structure": {"cell": {"a": 4.132, "c": 7.957}, "sites": [["Ba", "2g", 0, 0, 0.2675], ["Cu", "1c", 0.5, 0.5, 0], ["Sc", "1d", 0.5, 0.5, 0.5], ["O", "2e", 0, 0.5, 0.5], ["O", "2h", 0.5, 0.5, 0.2244]], "relaxed_in": "r²SCAN", "starting_structure": "a calculated one from the Materials Project"}, "values": {"r²SCAN_gap_without_the_coupling_eV": 2.37, "r²SCAN_gap_with_the_coupling_eV": 2.32, "valence_top_at": "Z", "conduction_bottom_at": "X", "valence_spin_splitting_meV": 0, "valence_spin_splitting_coefficient_α_eV_Å": 0, "conduction_spin_splitting_meV": 0, "conduction_spin_splitting_coefficient_α_eV_Å": 0}, "ground_state": {"method": "r²SCAN", "program": "dft", "energy_above_hull_meV_per_atom": 0, "magnetic_order": "none"}, "notes_on_the_results": {"notes": ["Without the coupling, neither edge is a threefold level that lies clear of the other bands, so no split-off energy is given."]}, "run_times": {"this_property": ["r²SCAN+SOC single point with band energies (8 atoms, 64 k-points, with a search for the band edges over many further k-points): 10 s on 16 vCPUs (AMD EPYC)."]}}